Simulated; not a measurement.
{"material": "amorphous SiO₂/largely crystalline HfO₂ with an oxide layer of 75% Ti and 25% Ho", "family": "dipole layers between amorphous silica and largely crystalline hafnia", "design": {"dopant": "Ho", "codopant": "Ti", "share": 75}, "added_cations_1e14_per_cm2": {"Ho": 1.81, "Ti": 5.44}, "method": "Learned potentials made this structure. NEP89 quenched the two films, and PET-MAD relaxed them, and then, with every mass set to 25 u, melted the middle of the stack at 5000 K, held it at 3200 K for 4.5 ps, cooled it to 1400 K in 9 ps and then to 100 K, and relaxed it. r²SCAN in our DFT code at 500 eV (PAW, Γ point, dipole correction) then relaxed it for up to 12 steps, towards 0.12 eV/Å. Atoms tagged 0 stayed where the potentials put them, and those tagged 2 moved as one body. The undoped stacks' and crystalline oxides' values were calculated beforehand in our DFT code, with the same PAW files. A threshold shift is the vacuum step of a blank, which is the same stack with a layer of HfO₂, less this stack's. The learned potential is poor for open 4f shells, so it melted Y in place of Ho, and only the DFT relaxation tells the two apart. There Ho is trivalent, with its 4f electrons held in the core, so their levels are left out of the gap.", "check_against_measurements": "This method missed its check: for six elements, differences between mean shifts were 0.32 V off, where 0.25 was allowed and predicting no change gives 0.44. That supports a large change's direction, and not its size. The other quantities are unchecked. No measured shift was compared for Ho. Measured with Ti alone, in other stacks: about +0.25 V for 1 nm of its oxide (Maeng et al., Applied Physics Letters 96, 082905, 2010).", "limits": "There is no silicon channel, gate metal or fixed charge, and the layer was put at the interface by hand. The potentials have no explicit long-range electrostatics. PET-MAD's energies favour large dipoles more than r²SCAN's do, so it probably exaggerates differences between layers. The slab's free faces can set its gap. The melt's height is fixed by an assumed volume for each oxide, which the added thickness mostly repeats.", "note": "This is one small glass. Its step scatters from glass to glass by 0.6 to 1.2 V, depending on the layer, so only the mean of many is a prediction. A state's shares are as our DFT code divides it among the atoms, and another division would give other shares.", "caution": "Some of these results are doubtful; see the notes after them.", "zero_of_the_shifts": "The blank only adds HfO₂ to HfO₂, which should shift nothing, yet its vacuum step lies 0.26 ± 0.05 V from that of the stack with no layer, for an unknown cause. So the zero of these shifts is unsure by about that much, and those from the blank were mostly more negative than the measured ones. This layer's mean shift is negative from the blank and positive from the stack with no layer, so the calculation doesn't show which way it moves a threshold.", "threshold_shift_of_all_cells_V": {"mean": -0.212, "standard_error": 0.063, "cells": 127, "mean_from_the_stack_with_no_layer": 0.057}, "r2SCAN": {"vacuum_step_hafnia_less_silica_eV": -1.648, "slab_gap_eV": 2.987, "highest_filled_state_shares": {"Si": 0.02, "O": 0.94, "Hf": 0.02, "Ti": 0.01, "Ho": 0.01}, "lowest_empty_state_shares": {"Si": 0.0, "O": 0.21, "Hf": 0.01, "Ti": 0.76, "Ho": 0.01}, "threshold_shift_V": -0.184, "largest_force_left_eV_per_angstrom": 0.107, "dopants": {"Ho": {"effective_coordination_number": 5.34, "oxygen_bond_angstrom": 2.283, "share_of_its_oxygens_on_Si": 0.45, "share_of_its_oxygens_on_Hf": 0.45}, "Ti": {"effective_coordination_number": 4.5, "oxygen_bond_angstrom": 1.89, "share_of_its_oxygens_on_Si": 0.44, "share_of_its_oxygens_on_Hf": 0.56}}, "Si_O_Si_bridges": 41, "oxygens_on_one_Si": 14, "O_O_bonds": 0}, "structure_from_the_learned_potentials": {"cell_angstrom": [10.5, 10.5, 29.0], "elements": "Si O O O O Si O Si O O O O O O O O Si O O O O Si Si O Si Si Si Si O O O O O O O O O Si O O O Si Si O O O Si O Si Si Si Si O O Si O O O O O O O Si Si O O Si Si O Si O O Hf O O O Hf O O Hf O Hf Hf Hf O O O Hf Hf Hf O O O O O O O O O O O Hf O Hf Hf O O O Hf Hf O Hf O Hf O O O O O Hf Hf O O O O O Hf O O O O Hf Hf O Hf O O O O O O O Hf Hf Ti O O O O Ho O Ti Ti Ti O O Ho O O O O O O O O Ti Ti", "tags": "11111001100110100000000001110111011111111100100110011011011010110000000121211111112121121212121212212222112111111121222221222111221221112222122211111111111111111111111", "positions_angstrom": [[1.646, 9.147, 11.228], [5.389, 6.178, 12.001], [7.215, 1.244, 11.722], [1.778, 5.779, 9.667], [4.288, 0.263, 10.462], [8.188, 0.898, 6.871], [1.486, 5.811, 5.222], [4.334, 10.008, 11.918], [8.082, 9.751, 13.36], [5.612, 6.841, 7.219], [10.018, 4.666, 8.482], [4.155, 4.757, 10.209], [3.1, 6.712, 13.614], [2.063, 1.444, 7.842], [8.307, 9.47, 10.712], [3.98, 1.221, 5.894], [5.26, 0.381, 6.464], [0.76, 6.857, 7.538], [5.217, 0.581, 8.065], [10.128, 4.132, 5.975], [8.543, 2.496, 7.198], [6.962, 6.324, 8.017], [1.515, 7.2, 6.131], [6.756, 0.891, 6.059], [4.861, 9.972, 9.173], [2.595, 4.676, 10.518], [0.819, 2.489, 10.871], [9.666, 3.066, 13.172], [9.312, 0.175, 5.897], [3.748, 0.311, 13.184], [0.03, 6.579, 13.706], [2.116, 4.943, 12.039], [3.102, 7.544, 6.345], [1.069, 7.629, 11.286], [6.16, 3.684, 11.488], [1.535, 0.573, 14.681], [6.173, 9.231, 9.64], [0.932, 0.741, 13.194], [1.567, 10.088, 9.915], [0.078, 1.639, 9.674], [6.503, 5.604, 9.486], [6.8, 2.6, 12.553], [1.259, 4.335, 5.936], [4.125, 8.691, 8.48], [1.998, 3.248, 10.092], [7.865, 5.227, 7.152], [2.407, 1.551, 6.212], [5.402, 10.399, 15.262], [10.4, 7.157, 15.261], [0.943, 5.465, 8.359], [9.067, 4.085, 7.23], [7.7, 9.178, 9.21], [10.338, 3.965, 14.307], [0.387, 9.993, 7.761], [7.406, 10.125, 11.974], [9.721, 6.006, 16.229], [1.448, 0.438, 5.516], [10.208, 3.354, 11.654], [6.026, 2.18, 13.912], [7.754, 7.709, 8.45], [1.592, 1.676, 12.048], [8.077, 10.421, 8.216], [5.637, 5.062, 10.788], [4.756, 6.335, 13.5], [0.643, 8.482, 5.579], [5.111, 9.277, 6.14], [0.287, 9.986, 6.138], [4.492, 8.036, 7.023], [2.027, 2.975, 5.478], [0.948, 0.635, 8.762], [1.867, 4.512, 7.439], [5.086, 5.041, 14.401], [8.645, 9.823, 22.239], [1.573, 4.901, 18.34], [4.764, 9.816, 23.726], [6.109, 9.982, 19.819], [10.28, 1.008, 19.606], [6.536, 5.106, 18.46], [6.17, 1.125, 17.787], [5.497, 5.1, 16.363], [5.107, 7.669, 14.392], [4.996, 8.233, 19.696], [0.81, 1.062, 23.336], [2.295, 9.76, 18.383], [7.53, 1.074, 21.956], [9.009, 6.266, 19.933], [9.133, 4.416, 17.993], [6.062, 1.069, 23.35], [8.109, 6.385, 17.836], [3.402, 6.307, 22.245], [0.974, 9.822, 19.967], [1.955, 9.809, 23.764], [6.516, 3.326, 16.482], [4.764, 6.311, 23.727], [3.988, 1.93, 15.751], [1.957, 6.306, 23.764], [3.552, 8.1, 18.389], [7.21, 6.323, 23.778], [1.96, 2.808, 23.763], [1.165, 7.923, 18.194], [4.814, 4.567, 21.762], [0.812, 8.06, 23.341], [4.81, 1.064, 21.764], [0.812, 4.559, 23.34], [2.447, 2.942, 18.012], [7.818, 10.04, 16.425], [4.767, 2.819, 23.719], [6.253, 2.768, 19.728], [7.654, 2.781, 18.182], [10.264, 8.096, 19.684], [3.911, 6.234, 20.018], [4.927, 1.132, 19.526], [0.67, 0.372, 17.703], [10.378, 4.539, 19.672], [10.057, 1.074, 21.752], [3.666, 2.864, 20.085], [10.062, 8.068, 21.757], [4.815, 8.059, 21.767], [10.015, 9.823, 23.71], [6.061, 4.569, 23.352], [8.648, 6.323, 22.245], [3.317, 1.067, 18.21], [7.532, 8.071, 21.959], [7.21, 2.82, 23.772], [7.207, 9.82, 23.769], [8.9, 9.749, 20.114], [5.027, 4.399, 19.645], [3.647, 9.885, 20.107], [2.284, 1.059, 21.948], [10.016, 6.317, 23.718], [8.991, 2.917, 20.094], [8.646, 2.824, 22.241], [3.4, 9.81, 22.247], [9.631, 8.554, 15.304], [7.584, 9.759, 18.4], [3.845, 6.344, 16.602], [10.059, 4.571, 21.756], [2.288, 8.058, 21.955], [7.532, 4.576, 21.961], [2.284, 4.559, 21.95], [0.962, 2.688, 19.437], [10.018, 2.819, 23.712], [6.063, 8.066, 23.354], [3.4, 2.811, 22.242], [10.118, 3.908, 16.138], [9.974, 1.458, 13.538], [1.494, 7.283, 15.623], [1.085, 6.424, 20.179], [9.039, 2.478, 16.251], [7.083, 8.717, 14.914], [4.154, 4.077, 17.836], [2.281, 6.543, 18.788], [3.254, 7.584, 15.5], [3.503, 0.313, 15.006], [8.108, 3.362, 13.123], [3.21, 8.851, 11.648], [9.859, 0.308, 15.935], [3.08, 9.376, 16.136], [9.009, 8.199, 18.086], [8.703, 1.052, 18.37], [6.57, 7.844, 18.536], [6.957, 6.487, 16.184], [0.82, 9.806, 12.476], [5.856, 9.521, 12.19], [1.188, 3.104, 16.507], [5.784, 1.665, 15.691], [1.468, 6.518, 12.659]]}, "structure_after_r2SCAN": {"cell_angstrom": [10.5, 10.5, 29.0], "elements": "Si O O O O Si O Si O O O O O O O O Si O O O O Si Si O Si Si Si Si O O O O O O O O O Si O O O Si Si O O O Si O Si Si Si Si O O Si O O O O O O O Si Si O O Si Si O Si O O Hf O O O Hf O O Hf O Hf Hf Hf O O O Hf Hf Hf O O O O O O O O O O O Hf O Hf Hf O O O Hf Hf O Hf O Hf O O O O O Hf Hf O O O O O Hf O O O O Hf Hf O Hf O O O O O O O Hf Hf Ti O O O O Ho O Ti Ti Ti O O Ho O O O O O O O O Ti Ti", "tags": "11111001100110100000000001110111011111111100100110011011011010110000000121211111112121121212121212212222112111111121222221222111221221112222122211111111111111111111111", "positions_angstrom": [[1.728, 9.294, 11.312], [5.778, 6.406, 11.908], [7.385, 1.434, 11.646], [1.734, 5.841, 9.677], [4.312, 0.365, 10.402], [8.188, 0.898, 6.871], [1.486, 5.811, 5.222], [4.447, 10.318, 11.925], [8.214, 9.974, 13.3], [5.612, 6.841, 7.219], [10.018, 4.666, 8.482], [4.17, 5.053, 10.373], [3.511, 6.787, 13.441], [2.063, 1.444, 7.842], [8.333, 9.552, 10.675], [3.98, 1.221, 5.894], [5.26, 0.381, 6.464], [0.76, 6.857, 7.538], [5.217, 0.581, 8.065], [10.128, 4.132, 5.975], [8.543, 2.496, 7.198], [6.962, 6.324, 8.017], [1.515, 7.2, 6.131], [6.756, 0.891, 6.059], [4.861, 9.972, 9.173], [2.604, 4.848, 10.601], [0.952, 2.579, 10.79], [9.832, 3.276, 13.072], [9.312, 0.175, 5.897], [4.044, 0.812, 13.132], [-0.136, 6.801, 13.44], [2.09, 5.09, 12.113], [3.102, 7.544, 6.345], [1.38, 7.72, 11.378], [6.216, 3.807, 11.444], [1.734, 0.756, 14.565], [6.168, 9.224, 9.65], [1.009, 0.886, 13.128], [1.607, 10.115, 9.921], [0.156, 1.718, 9.644], [6.54, 5.592, 9.43], [6.978, 2.793, 12.47], [1.259, 4.335, 5.936], [4.125, 8.691, 8.48], [2.157, 3.376, 10.103], [7.865, 5.227, 7.152], [2.407, 1.551, 6.212], [5.607, 10.768, 15.278], [10.546, 7.435, 14.942], [0.943, 5.465, 8.359], [9.067, 4.085, 7.23], [7.695, 9.181, 9.205], [10.584, 4.211, 14.131], [0.387, 9.993, 7.761], [7.514, 10.311, 11.92], [10.141, 6.283, 16.053], [1.448, 0.438, 5.516], [10.348, 3.464, 11.545], [6.23, 2.414, 13.846], [7.754, 7.709, 8.45], [1.709, 1.735, 11.953], [8.077, 10.421, 8.216], [5.726, 5.201, 10.779], [5.136, 6.558, 13.386], [0.643, 8.482, 5.579], [5.111, 9.277, 6.14], [0.287, 9.986, 6.138], [4.492, 8.036, 7.023], [2.027, 2.975, 5.478], [0.948, 0.635, 8.762], [1.867, 4.512, 7.439], [5.572, 5.31, 14.306], [9.382, 10.089, 22.061], [2.213, 5.133, 18.136], [5.501, 10.082, 23.547], [6.73, 10.283, 19.52], [10.879, 1.293, 19.389], [7.2, 5.259, 18.28], [6.537, 1.69, 17.522], [5.981, 5.461, 16.23], [5.398, 7.917, 14.314], [5.622, 8.506, 19.528], [1.547, 1.327, 23.158], [2.906, 10.013, 18.169], [8.267, 1.34, 21.777], [9.712, 6.506, 19.76], [9.748, 4.669, 17.834], [6.799, 1.335, 23.171], [8.719, 6.614, 17.709], [4.139, 6.573, 22.066], [1.646, 10.055, 19.744], [2.692, 10.075, 23.585], [7.01, 3.725, 16.189], [5.501, 6.576, 23.548], [4.162, 2.33, 15.713], [2.694, 6.572, 23.585], [4.262, 8.408, 18.139], [7.946, 6.588, 23.599], [2.696, 3.074, 23.584], [1.848, 8.128, 17.905], [5.551, 4.832, 21.583], [1.549, 8.326, 23.162], [5.547, 1.33, 21.586], [1.548, 4.825, 23.161], [3.043, 3.223, 17.64], [8.156, 10.289, 16.434], [5.504, 3.084, 23.54], [6.899, 3.014, 19.593], [8.146, 3.089, 17.912], [11.007, 8.309, 19.497], [4.609, 6.517, 19.811], [5.499, 1.424, 19.338], [1.185, 0.596, 17.511], [11.06, 4.756, 19.475], [10.794, 1.339, 21.574], [4.331, 3.135, 19.915], [10.799, 8.334, 21.578], [5.552, 8.325, 21.589], [10.752, 10.089, 23.532], [6.798, 4.835, 23.173], [9.384, 6.588, 22.066], [3.843, 1.325, 18.067], [8.269, 8.337, 21.781], [7.947, 3.086, 23.593], [7.944, 10.086, 23.59], [9.627, 9.989, 19.963], [5.673, 4.641, 19.494], [4.304, 10.146, 19.934], [3.02, 1.325, 21.77], [10.753, 6.583, 23.54], [9.732, 3.156, 19.941], [9.382, 3.089, 22.062], [4.137, 10.076, 22.068], [9.853, 8.842, 15.188], [8.3, 9.878, 18.358], [4.05, 6.596, 16.39], [10.796, 4.837, 21.577], [3.025, 8.324, 21.776], [8.269, 4.842, 21.782], [3.021, 4.824, 21.771], [1.62, 2.912, 19.124], [10.755, 3.085, 23.534], [6.8, 8.332, 23.175], [4.137, 3.077, 22.063], [10.556, 4.186, 15.965], [10.117, 1.683, 13.527], [1.707, 7.505, 14.825], [1.817, 6.691, 19.938], [9.481, 2.735, 16.159], [7.353, 9.024, 14.934], [4.749, 4.414, 17.668], [2.994, 6.781, 18.499], [3.552, 7.809, 15.203], [3.746, 0.664, 14.909], [8.279, 3.592, 13.01], [3.254, 9.218, 11.926], [10.204, 0.584, 15.9], [3.352, 9.564, 15.878], [9.702, 8.408, 17.932], [9.198, 1.301, 18.241], [7.29, 7.988, 18.593], [7.398, 6.89, 16.138], [0.76, 9.946, 12.457], [5.949, 9.783, 12.158], [1.649, 3.449, 16.252], [6.014, 2.056, 15.646], [1.598, 6.684, 12.839]]}, "notes_on_the_results": {"known_limit": "Where our DFT code holds a lanthanide's 4f shell in the core, it uses pslibrary's PAW files with an added f projector. That projector was set by agreement with VASP, so a repeat in VASP isn't wholly independent. "}, "run_times": ["melt and quench of 2 cells with the learned potential PET-MAD, 64 runs (167 atoms): 1,998 to 6,622 s each on 4 vCPUs (AMD EPYC, Intel Xeon).", "r²SCAN relaxation in our DFT code, 128 runs (167 atoms): 124 to 1,223 s each on 16 vCPUs (AMD EPYC, Intel Xeon).", "HSE06 single point in our DFT code, 4 runs (167 atoms): 518 to 1,206 s each on 16 vCPUs (AMD EPYC, Intel Xeon)."]}